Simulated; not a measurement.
{"material": "ZrO2 with Ca on 3.12% of the cation sites and compensating vacancies on 1.56% of the O sites, as a (001) film at -1% biaxial strain", "wanted": "its permittivity, stiffness and piezoelectric constants", "series": ["Fluorite oxides with 1 Ca on cation sites and 1 anion vacancy, in a cell of 32 formula units, as a (001) film at -1% strain: the host changes", "ZrO2 with 1 X on cation sites and 1 anion vacancy, in a cell of 32 formula units, as a (001) film at -1% strain: the element X changes", "ZrO2 with 1 Ca on cation sites and 1 anion vacancy, in a cell of 32 formula units, as a (001) film: the strain changes"], "method": "Plane-wave PAW DFT in our DFT code, at 0 K, in a neutral periodic cell of 32 formula units, Zr31CaO63, with a smooth cutoff centred at 570 eV (510 in HSE06). Structures were searched with the learned potential PET-MAD, and relaxed on the forces of r²SCAN+rVV10. The cations are in one fixed quasi-random arrangement. Vacancies and guest anions are on the lowest sites that a search of each stress-free phase found. The search for the tetragonal phase leans against forms in which Hf and Zr lose their eighth bond, so such a form can lie lower. The film is a bulk cell with no surfaces, whose plane is held at this strain from the same composition's stress-free polar phase (positive is tensile). It can stretch and shear out of that plane. The other phases are clamped to that plane, each in the lowest of the orientations that fit it best. One that wasn't found may last in an orientation that fits less well. Values in r²SCAN, PBEsol and LDA are each relaxed again in that functional, on its own lattice. Gaps are between the last filled and the first empty level on four k-points that include Γ, after a search for lower electronic states, and HSE06's are on the r²SCAN+rVV10 structures. Optical permittivities and Born charges are by perturbation theory, on k-points that our DFT code refines. The ions' harmonic response, the stiffness and the Berry phases are by finite differences on the k-point (¼, ¼, ¼).", "definitions": "Permittivities are relative and at fixed strain, stiffnesses are at fixed field, and piezoelectric constants are the proper ones. All are those of one domain, with no part from moving walls, hopping defects or a change of phase. Axes 1, 2 and 3 are x, y and z, which lie along or near each cell's a, b and c. In the polar phase a is the long axis, and c points along the polarisation as counted from the fluorite structure. The tetragonal phase has a cell like the fluorite's, and its fourfold axis is that of its largest shift, which is usually a. d33f is along the normal of the film, with the plane across it clamped. A mean is a third of the trace. Stiffnesses are the slopes of the stress in the strained state, and C13 is that of σ3. The effective polar frequency is that at which one vibration with all the Born charges' strength would give the ions' part of the permittivity. The shifts are means along axis 3, for a field or a strain along it, and linearity is tested only there. Coordinations are Hoppe's effective ones.", "known_errors": ["Mean errors of r²SCAN+rVV10 against measurements at room temperature, with marks that were set beforehand: monoclinic and polar fluorites' static permittivity, 17% on 4 values (mark 25%); bulk yttria-stabilised zirconia's static permittivity, 21% on 4 values (mark 20%) and 44% on 1 change with doping, which misses; doped tetragonal and cubic films' static permittivity, 41% on 6 values (mark 25%), which misses; yttria-stabilised zirconia's optical permittivity, 9% on 1 value (mark 10%).", "For HfO2 and its alloys alone, the sizes were off by these amounts: static permittivity −31 to +145% (8 values).", "For ZrO2 and its alloys alone, the sizes were off by these amounts: static permittivity −11 to +27% (6 values); optical permittivity +9% (1 value).", "Laboratories differ by up to about half on these permittivities. Stiffnesses, piezoelectric constants, strained films and uncompensated vacancies weren't checked against measurements.", "Against denser k-meshes, in one or two doped cells, the semilocal permittivities, stiffnesses and e33 moved by 0.2% at most, and the shears' e by under 2%, but the one k-point splits tetragonal HfO2's two equal principal values by up to 6%.", "In 16 polar cells VASP, along our DFT code's patterns of shifts, differed on average by 2.9% in the ions' part of ε33, 3.7% in e33 and 0.6% in C33.", "In 3 doped hafnias, the standard deviation between two or three quasi-random arrangements was 0 to 2% in the monoclinic phase's mean static permittivity, 1 to 5% in the polar one's, 18 to 39% in the tetragonal one's and 7 to 43% in e33.", "In 5 doped zirconias, the standard deviation between two or three quasi-random arrangements was 0 to 1% in the monoclinic phase's mean static permittivity, 1 to 10% in the polar one's, 2 to 7% in the tetragonal one's and 3 to 32% in e33."], "phases": {"polar orthorhombic (Pca2₁)": {"mean_static_permittivity": {"r²SCAN+rVV10": 24.2, "r²SCAN": 24.9, "PBEsol": 25.5, "LDA": 24.1}, "static_permittivity_normal_to_the_film": {"r²SCAN+rVV10": 27.2, "r²SCAN": 27.8, "PBEsol": 28.0, "LDA": 26.9}, "static_permittivity_11_22_33": {"r²SCAN+rVV10": [20.6, 24.8, 27.2], "r²SCAN": [21.1, 25.7, 27.8], "PBEsol": [21.8, 26.7, 28.0], "LDA": [20.5, 25.0, 26.9]}, "mean_optical_permittivity": {"r²SCAN+rVV10": 4.99, "r²SCAN": 4.97, "PBEsol": 5.44, "LDA": 5.42}, "e33_C_per_m2": {"r²SCAN+rVV10": -1.19, "r²SCAN": -0.96, "PBEsol": -1.08, "LDA": -1.36}, "e31_C_per_m2": {"r²SCAN+rVV10": -0.87, "r²SCAN": -1.05, "PBEsol": -0.79, "LDA": -0.44}, "e32_C_per_m2": {"r²SCAN+rVV10": -1.89, "r²SCAN": -1.81, "PBEsol": -1.75, "LDA": -1.77}, "e15_C_per_m2": {"r²SCAN+rVV10": -0.1, "r²SCAN": -0.14, "PBEsol": -0.1, "LDA": -0.02}, "e24_C_per_m2": {"r²SCAN+rVV10": 0.74, "r²SCAN": 0.75, "PBEsol": 0.79, "LDA": 0.82}, "d33f_pm_per_V": {"r²SCAN+rVV10": -3.09, "r²SCAN": -2.46, "PBEsol": -2.89, "LDA": -3.49}, "C11_C22_C33_GPa": {"r²SCAN+rVV10": [396, 377, 385], "r²SCAN": [382, 379, 388], "PBEsol": [383, 366, 374], "LDA": [410, 384, 389]}, "C23_C13_C12_GPa": {"r²SCAN+rVV10": [134, 127, 171], "r²SCAN": [134, 120, 162], "PBEsol": [133, 126, 168], "LDA": [141, 143, 187]}, "C44_C55_C66_GPa": {"r²SCAN+rVV10": [85, 86, 123], "r²SCAN": [83, 82, 119], "PBEsol": [79, 81, 117], "LDA": [83, 88, 124]}, "gap_eV": {"r²SCAN+rVV10": 3.91, "r²SCAN": 3.97, "PBEsol": 3.51, "LDA": 3.48, "HSE06": 5.04}, "lattice_constants_A": {"r²SCAN+rVV10": [5.22, 5.014, 5.137], "r²SCAN": [5.235, 5.025, 5.149], "PBEsol": [5.206, 5.004, 5.125], "LDA": [5.162, 4.97, 5.087]}, "what_explains_them_in_r²SCAN+rVV10": {"volume_per_cation_site_A3": 33.61, "density_g_per_cm3": 5.984, "by_element": {"Ca": {"coordination": 5.9, "bond_A": 2.29, "bader_charge_e": 1.58, "mean_born_charge_e": 2.56, "shift_against_O_pm_per_MV_per_cm": 1.06, "shift_against_O_pm_per_percent_of_strain": -1.8}, "Zr": {"coordination": 6.7, "bond_A": 2.136, "bader_charge_e": 2.68, "mean_born_charge_e": 5.35, "shift_against_O_pm_per_MV_per_cm": 0.93, "shift_against_O_pm_per_percent_of_strain": -0.97}, "O": {"coordination": 3.4, "bond_A": 2.137, "bader_charge_e": -1.35, "mean_born_charge_e": -2.67}}, "mean_stress_in_the_plane_GPa": -4.5, "anions'_mean_polar_shift_A": 0.284, "vacancies'_and_guest_anions'_sites": [{"what": "anion vacancy", "bonded_sites": ["Ca", "Zr", "Zr"], "nearest_dopant_A": 2.0}], "effective_polar_frequency_per_cm": 310, "ions'_part_of_the_permittivity_33": {"linear": 22.3, "between fields of ±1 MV/cm": 22.3}, "with_the_ions_clamped": {"e33_C_per_m2": 0.63, "C33_GPa": 423}, "ions'_part_of_e33_C_per_m2": {"linear": -1.83, "between strains of ±0.5%": -1.83}}}, "tetragonal (P4₂/nmc)": {"orientation": "It has its fourfold axis in the film's plane.", "mean_static_permittivity": {"r²SCAN+rVV10": 42.3, "r²SCAN": 47.6, "PBEsol": 46.0, "LDA": 38.0}, "static_permittivity_normal_to_the_film": {"r²SCAN+rVV10": 56.5, "r²SCAN": 65.3, "PBEsol": 61.4, "LDA": 48.1}, "static_permittivity's_principal_values": {"r²SCAN+rVV10": [19.4, 49.7, 57.9], "r²SCAN": [19.4, 56.3, 67.3], "PBEsol": [20.8, 54.2, 62.9], "LDA": [21.1, 43.9, 48.9]}, "mean_optical_permittivity": {"r²SCAN+rVV10": 5.03, "r²SCAN": 5.01, "PBEsol": 5.5, "LDA": 5.5}, "gap_eV": {"r²SCAN+rVV10": 4.36, "r²SCAN": 4.4, "PBEsol": 3.91, "LDA": 3.89, "HSE06": 5.5}, "lattice_constants_A": {"r²SCAN+rVV10": [5.22, 5.014, 5.107], "r²SCAN": [5.235, 5.025, 5.12], "PBEsol": [5.206, 5.004, 5.093], "LDA": [5.162, 4.97, 5.05]}, "share_of_Hf_and_Zr_with_eight_bonds_of_those_that_vacancies_allow": {"r²SCAN+rVV10": 1.0, "r²SCAN": 1.0, "PBEsol": 1.0, "LDA": 1.0}, "what_explains_them_in_r²SCAN+rVV10": {"angles_deg": [89.5, 90.1, 90.0], "volume_per_cation_site_A3": 33.42, "density_g_per_cm3": 6.018, "by_element": {"Ca": {"coordination": 6.7, "bond_A": 2.311, "bader_charge_e": 1.58, "mean_born_charge_e": 2.55, "shift_against_O_pm_per_MV_per_cm": 1.75}, "Zr": {"coordination": 6.6, "bond_A": 2.148, "bader_charge_e": 2.69, "mean_born_charge_e": 5.42, "shift_against_O_pm_per_MV_per_cm": 2.02}, "O": {"coordination": 3.4, "bond_A": 2.151, "bader_charge_e": -1.35, "mean_born_charge_e": -2.71}}, "mean_stress_in_the_plane_GPa": -2.7, "anions'_mean_tetragonal_shift_along_a_b_c_A": [0.25, 0.01, 0.01], "vacancies'_and_guest_anions'_sites": [{"what": "anion vacancy", "bonded_sites": ["Ca", "Zr", "Zr", "Zr"], "nearest_dopant_A": 2.1}], "effective_polar_frequency_per_cm": 224, "ions'_part_of_the_permittivity_33": {"linear": 51.3, "between fields of ±1 MV/cm": 51.2}}}, "monoclinic (P2₁/c)": {"orientation": "It has its long axis (when stress-free) along the film's normal and its twofold axis in the film's plane.", "mean_static_permittivity": {"r²SCAN+rVV10": 19.0, "r²SCAN": 19.4, "PBEsol": 19.8, "LDA": 18.6}, "static_permittivity_normal_to_the_film": {"r²SCAN+rVV10": 16.1, "r²SCAN": 16.5, "PBEsol": 16.7, "LDA": 15.7}, "static_permittivity's_principal_values": {"r²SCAN+rVV10": [15.8, 20.2, 20.9], "r²SCAN": [16.1, 20.8, 21.2], "PBEsol": [16.4, 21.1, 21.9], "LDA": [15.6, 19.7, 20.7]}, "mean_optical_permittivity": {"r²SCAN+rVV10": 4.84, "r²SCAN": 4.81, "PBEsol": 5.25, "LDA": 5.24}, "gap_eV": {"r²SCAN+rVV10": 4.13, "r²SCAN": 4.2, "PBEsol": 3.68, "LDA": 3.65, "HSE06": 5.25}, "lattice_constants_A": {"r²SCAN+rVV10": [5.22, 5.014, 5.334], "r²SCAN": [5.235, 5.025, 5.369], "PBEsol": [5.206, 5.004, 5.34], "LDA": [5.162, 4.97, 5.293]}, "what_explains_them_in_r²SCAN+rVV10": {"angles_deg": [98.2, 90.0, 90.0], "volume_per_cation_site_A3": 34.54, "density_g_per_cm3": 5.822, "by_element": {"Ca": {"coordination": 5.9, "bond_A": 2.263, "bader_charge_e": 1.57, "mean_born_charge_e": 2.57, "shift_against_O_pm_per_MV_per_cm": 0.48}, "Zr": {"coordination": 6.6, "bond_A": 2.129, "bader_charge_e": 2.68, "mean_born_charge_e": 5.28, "shift_against_O_pm_per_MV_per_cm": 0.46}, "O": {"coordination": 3.4, "bond_A": 2.131, "bader_charge_e": -1.34, "mean_born_charge_e": -2.64}}, "mean_stress_in_the_plane_GPa": -5.2, "vacancies'_and_guest_anions'_sites": [{"what": "anion vacancy", "bonded_sites": ["Ca", "Zr", "Zr"], "nearest_dopant_A": 2.1}], "effective_polar_frequency_per_cm": 357, "ions'_part_of_the_permittivity_33": {"linear": 11.5, "between fields of ±1 MV/cm": 11.5}}}}, "changes": {"from": "ZrO2 with Ca on 3.12% of the cation sites and compensating vacancies on 1.56% of the O sites, as a (001) film at 0% biaxial strain", "the polar phase's static permittivity normal to the film": {"r²SCAN+rVV10": -0.4, "r²SCAN": -0.6, "PBEsol": -0.4, "LDA": 0.1, "methods_agree_on_the_sign": "too close to tell"}, "the polar phase's e33, in C/m²": {"r²SCAN+rVV10": 0.3, "r²SCAN": 0.33, "PBEsol": 0.3, "LDA": 0.26, "methods_agree_on_the_sign": "yes"}, "the polar phase's d33 with its plane clamped, in pm/V": {"r²SCAN+rVV10": 0.93, "r²SCAN": 0.98, "PBEsol": 0.95, "LDA": 0.87, "methods_agree_on_the_sign": "yes"}, "the tetragonal phase's static permittivity normal to the film, with its fourfold axis in the film's plane": {"r²SCAN+rVV10": -9.9, "r²SCAN": -14.4, "PBEsol": -12.4, "LDA": -6.9, "methods_agree_on_the_sign": "yes"}, "the monoclinic phase's static permittivity normal to the film, with its long axis (when stress-free) along the film's normal and its twofold axis in the film's plane": {"r²SCAN+rVV10": -0.3, "r²SCAN": -0.3, "PBEsol": -0.3, "LDA": -0.3, "methods_agree_on_the_sign": "yes"}}, "r²SCAN+rVV10_structure_of_the_polar_phase": {"cell_A": [[10.44, 0.0, 0.0], [0.0, 10.028, 0.0], [-0.017, 0.015, 10.273]], "fractional_positions": {"Ca": "0.9883 0.9925 0.9933", "Zr": "0.9826 0.9903 0.5027; 0.0140 0.7591 0.7525; 0.0139 0.7599 0.2499; 0.9851 0.4865 0.9982; 0.9823 0.4945 0.5032; 0.0146 0.2587 0.7464; 0.0089 0.2659 0.2667; 0.7661 0.9892 0.7495; 0.7679 0.9902 0.2486; 0.7374 0.7612 0.0017; 0.7336 0.7599 0.5004; 0.7651 0.4899 0.7516; 0.7648 0.4934 0.2482; 0.7335 0.2558 0.0016; 0.7309 0.2570 0.5000; 0.4829 0.9889 0.0010; 0.4825 0.9894 0.5009; 0.5166 0.7584 0.7506; 0.5156 0.7600 0.2512; 0.4895 0.4949 0.9988; 0.4835 0.4915 0.4981; 0.5172 0.2580 0.7486; 0.5152 0.2579 0.2503; 0.2630 0.9863 0.7539; 0.2626 0.9883 0.2532; 0.2328 0.7583 0.0011; 0.2323 0.7588 0.5006; 0.2651 0.4940 0.7464; 0.2643 0.4915 0.2453; 0.2520 0.2623 0.9885; 0.2359 0.2576 0.4981", "O": "0.8645 0.8498 0.8704; 0.8811 0.8524 0.6237; 0.8673 0.8560 0.3768; 0.8749 0.8443 0.1299; 0.9347 0.5845 0.8193; 0.8147 0.5898 0.5706; 0.9322 0.5891 0.3212; 0.8150 0.5842 0.0646; 0.8683 0.3491 0.8759; 0.8807 0.3548 0.6245; 0.8647 0.3564 0.3777; 0.8876 0.3538 0.1276; 0.9299 0.0896 0.7954; 0.8110 0.0856 0.5605; 0.9363 0.0887 0.3175; 0.8198 0.0994 0.0792; 0.6157 0.8953 0.8762; 0.6307 0.8943 0.6246; 0.6160 0.8951 0.3751; 0.6308 0.8979 0.1248; 0.6827 0.6587 0.8186; 0.5643 0.6607 0.5670; 0.6829 0.6603 0.3189; 0.5666 0.6619 0.0710; 0.6177 0.3947 0.8733; 0.6318 0.3947 0.6241; 0.6156 0.3952 0.3737; 0.6351 0.3933 0.1242; 0.6800 0.1574 0.8216; 0.5640 0.1589 0.5709; 0.6820 0.1604 0.3193; 0.5605 0.1600 0.0689; 0.3691 0.8531 0.8762; 0.3804 0.8547 0.6267; 0.3669 0.8531 0.3764; 0.3828 0.8553 0.1255; 0.4340 0.5904 0.8183; 0.3158 0.5896 0.5680; 0.4314 0.5881 0.3152; 0.3148 0.5843 0.0658; 0.3718 0.3585 0.8685; 0.3833 0.3538 0.6209; 0.3642 0.3554 0.3700; 0.3883 0.3568 0.1205; 0.4247 0.0954 0.8266; 0.3137 0.0895 0.5728; 0.4306 0.0901 0.3218; 0.3005 0.0884 0.0717; 0.1246 0.8843 0.8704; 0.1301 0.8958 0.6247; 0.1160 0.8940 0.3772; 0.1361 0.8861 0.1303; 0.1817 0.6545 0.8217; 0.0662 0.6599 0.5722; 0.1839 0.6577 0.3218; 0.0704 0.6470 0.0773; 0.1215 0.3925 0.8742; 0.1336 0.3937 0.6232; 0.1159 0.3991 0.3750; 0.1315 0.3577 0.1210; 0.1717 0.1507 0.8356; 0.0647 0.1641 0.5630; 0.1789 0.1595 0.3163"}}, "run_times": ["one phase's search with PET-MAD, and its r²SCAN+rVV10 relaxations in our DFT code, 6 runs (95 atoms): 560 to 1,906 s each on 4 vCPUs (AMD EPYC).", "one phase's r²SCAN+rVV10 relaxations in our DFT code as a clamped film, with starts and steps from PET-MAD, 3 runs (95 atoms): 133 to 343 s each on 8 vCPUs (AMD EPYC).", "r²SCAN+rVV10 relaxations and responses to fields and strains, for 3 phases, in our DFT code (95 atoms): 3,226 s on 16 vCPUs (AMD EPYC).", "the phases relaxed again in r²SCAN, in our DFT code, with steps from PET-MAD (95 atoms): 223 s on 8 vCPUs (AMD EPYC).", "r²SCAN relaxations and responses to fields and strains, for 3 phases, in our DFT code (95 atoms): 1,802 s on 16 vCPUs (AMD EPYC).", "the phases relaxed again in PBEsol, in our DFT code, with steps from PET-MAD (95 atoms): 216 s on 8 vCPUs (AMD EPYC).", "PBEsol relaxations and responses to fields and strains, for 3 phases, in our DFT code (95 atoms): 1,334 s on 16 vCPUs (AMD EPYC).", "the phases relaxed again in LDA, in our DFT code, with steps from PET-MAD (95 atoms): 190 s on 8 vCPUs (AMD EPYC).", "LDA relaxations and responses to fields and strains, for 3 phases, in our DFT code (95 atoms): 1,143 s on 16 vCPUs (AMD EPYC).", "HSE06 single points in our DFT code, with a search for lower electronic states (95 atoms): 28 s on one H200."]}